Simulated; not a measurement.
{"formula": "CaYCuTeSe2", "space_group": "Cmcm", "property": "point defect", "of": {"defect": "Cr on Cu's site"}, "method": {"name": "DD-RSH-CAM supercell at one k-point, with the atoms held where r²SCAN+rVV10 left them after a search in PBEsol, and corrected for its size", "program": "Our DFT code for the hybrid's energies, with VASP 6.6.1 for the search and the defect's orbitals, our DFT code for the band gap and the permittivities, our DFT code for the step to the valence-band top, and pydefect 0.10.1 for the correction", "known_error": "Only four levels of V to Ni in semiconductors were checked, which were 0.5 eV from measured ones on average and up to 1.2. Any check of this hybrid's levels against measurement, here or in the notes, used r²SCAN's step from the supercell's highest filled level to the valence-band top. None was repeated with the hybrid's own step, which is used here. That step is calculated in our DFT code. Those checks against measurement, and any on this hybrid's levels in the notes, took its energies from VASP, and weren't repeated with our DFT code's, which are used here."}, "notes": ["Charges from +3 to −3 were calculated, in a supercell of 60 atoms whose images lie 11.1 Å apart. There, at one mean-value k-point, away from Γ, VASP relaxed 38 defect structures with PBEsol, and then, with r²SCAN+rVV10, the best at each charge that the defect held. A relaxation stops, often at its first step in the second functional, once it is predicted to gain under 4 meV more in the first or 8 meV in the second, and that gain is counted. One that runs out of steps may have up to 50 meV left. The size correction (after Kumagai and Oba) uses a static permittivity of 13.1 to 17.3 by axis.", "Where Cr has a partly filled d or f shell, its levels are less sure, since its structures and spins come from semilocal functionals, and a hybrid too can misplace such a shell.", "Only the nearest neighbours are listed, so longer bonds may be left out.", "The remaining notes are on the crystal's structure and ground state.", "r²SCAN+rVV10 puts Cu's and Ag's filled d levels too high, so such a compound's gap is typically 0.6 to 1.1 eV too narrow, and can close."], "values": {"host_band_gap_eV": 1.74, "stable_charges": [1, 0], "transition_levels": [{"charges": "+1/0", "above_valence_band_eV": 0.65, "below_conduction_band_eV": 1.09}]}, "structure": {"cell": {"a": 4.034, "b": 13.549, "c": 11.07}, "sites": [["Ca", "4c", 0, 0.2187, 0.25], ["Y", "4a", 0, 0, 0], ["Cu", "4c", 0, 0.5242, 0.25], ["Te", "4c", 0, 0.9013, 0.25], ["Se", "8f", 0, 0.3648, 0.5766]], "relaxed_in": "r²SCAN+rVV10", "starting_structure": "a calculated one from the Open Quantum Materials Database"}, "ground_state": {"method": "r²SCAN+rVV10", "program": "our DFT code", "energy_above_hull_meV_per_atom": 41, "magnetic_order": "none"}, "notes_on_the_results": {"notes": ["VASP then ran DD-RSH-CAM on six of the defect's structures and on the perfect cell, with the atoms held. Those are the states that were stable in r²SCAN or might become so, with any other spin that lay lowest in PBEsol but that neither of the two could hold, and the hybrid hasn't tested any other charge. The valence-band top is the perfect cell's highest level, moved by DD-RSH-CAM's own step from its k-point to the true top, and the gap of 1.7 eV is DD-RSH-CAM's by our DFT code. These values leave out spin–orbit coupling, which narrows the ground state's gap by 0.07 eV. The step from the perfect cell's highest filled level to the valence-band top is 0.41 eV, by two DD-RSH-CAM runs in our DFT code on r²SCAN+rVV10's structures: the perfect supercell at its one k-point, and the crystal's own cell on a k-mesh. Having only one k-point shifts that level, usually downwards through the exact exchange, and counting the step from it cancels that error. DD-RSH-CAM's share of exact exchange falls from 100% at short range to 14% at long range, which is the inverse of the crystal's electronic permittivity, and is half way between at 0.4 Å. In our tests DD-RSH-CAM gives Cu₂O its measured gap, but makes those of CuCl, CuBr and CuI 0.5 to 0.8 eV too wide. Our DFT code then ran each of VASP's DD-RSH-CAM supercells again, with its own PAW files, starting from VASP's spins, and sought no other spin. The hybrid's energies and forces, the potentials for its size corrections and the perfect cell's levels are all our DFT code's. VASP's runs give only the shapes and heights of the defect's orbitals, which decide whether a state counts, and the atoms' shares of the spin.", "As the Fermi level rises through the gap, the defect's charge goes from +1 to 0. (+1/0) lies 0.65 eV above the valence-band top and 1.09 eV below the conduction-band bottom. No negative state was found to be stable in the gap.", "Counting from the valence-band top, the study from r²SCAN+rVV10's energies, in HSE06's gap of 1.5 eV, has (+1/0) at 0.33 eV. That puts (+1/0) 1.14 eV below HSE06's conduction-band bottom.", "At a charge of +1, with four unpaired electrons and 97% of the atoms' spin on one Cr, it has 2 Se at 2.50 Å and 2 Te at 2.65 Å, where Cu had 2 Se at 2.44 Å and 2 Te at 2.62 Å. At a charge of 0, with five unpaired electrons and 94% of the atoms' spin on one Cr, it has 2 Se at 2.53 Å and 2 Te at 2.68 Å, where Cu had 2 Se at 2.44 Å and 2 Te at 2.62 Å.", "In DD-RSH-CAM some of the charge is in a band at a charge of −1, −2 and −3, so those are left out."]}, "run_times": {"this_property": ["Our DFT code, r²SCAN DFPT permittivity and Born charges with their ground state (12 atoms, 96 k-points, further k-points of its own for the field's response): 83 s on 16 vCPUs (AMD EPYC).", "Our DFT code, RPA@r²SCAN dielectric matrix at one q-point with its ground state (12 atoms, 3 k-points, 1,262 empty bands, 150 eV screening cutoff): 30 s on 16 vCPUs (AMD EPYC).", "Our DFT code, DD-RSH-CAM single point (12 atoms, 81 k-points): 2.2 min on 16 vCPUs (AMD EPYC).", "Our DFT code, DD-RSH-CAM's screened stand-in single point with band energies (12 atoms, 81 k-points, bands at 1 k-point): 2.5 min on 16 vCPUs (AMD EPYC).", "Our DFT code, r²SCAN single point, 2 runs (12 atoms): 12 s (40 k-points) and 36 s (144 k-points) on 4 vCPUs (AMD EPYC).", "Our DFT code, r²SCAN single point with band energies, 2 runs (12 atoms, 40 k-points): 16 s (bands at 4 k-points) and 27 s (bands at 52 k-points) on 4 vCPUs (AMD EPYC).", "Our DFT code, HSE06 single point with band energies (12 atoms, 81 k-points, bands at 1 k-point): 2.6 min on 16 vCPUs (AMD EPYC).", "Our DFT code, r²SCAN single point with band energies (12 atoms, 96 k-points, bands at 4 k-points): 21 s on 4 vCPUs (Intel Xeon).", "Our DFT code, r²SCAN DFPT Γ-point phonons, permittivity and Born charges with their ground state (12 atoms, 96 k-points, further k-points of its own for the field's response): 2.7 min on 16 vCPUs (Intel Xeon).", "pydefect, finite-size charge corrections, 53 runs: 2 to 4 s each on 4 vCPUs, summing to 2.2 min.", "Our DFT code, DD-RSH-CAM single point of the perfect supercell for the step to the valence-band top (60 atoms, 1 k-point): 31 s on 16 vCPUs (Intel Xeon).", "Our DFT code, DD-RSH-CAM single point with band edges for the step to the valence-band top (12 atoms, 84 k-points): 30 s on 16 vCPUs (Intel Xeon).", "Our DFT code, DD-RSH-CAM single point of a supercell, 7 runs (60 atoms, 1 k-point): from 11 min to 55 min (both of those: spin-polarised) on 4 vCPUs (Intel Xeon), summing to 3.2 h.", "Its runs, timed or not, include those on the perfect crystal, and the semilocal search for the defect's structures."]}}